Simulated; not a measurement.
{"formula": "Mn21Ga2C6", "space_group": "C2", "property": "relaxed structure and formation energy", "method": {"name": "r²SCAN", "program": "dft", "known_error": "On magnetic metals in our tests, it missed measured formation enthalpies by 0.08 eV per atom and volumes by 2% on average. Its competing phases and elements may have used any of our builds. Put on one zero, their energies agreed within 0.13 meV per atom in nine of ten, but about one magnetic run in fifty ended in another state."}, "notes": ["A learned potential took the relaxation's first steps, and DFT finished it. No distortion of lower symmetry was looked for, except any that an order of spins or orbitals brings, so the crystal may be unstable against one.", "The hull is built from a list of measured and predicted phases of these elements, in the same method. Most of those were relaxed by a learned potential and then loosely by DFT, which in a few left the potential's cell as it was.", "In our tests the cohesive energies of 22 transition metals missed by 0.4 eV per atom on average, and a compound carries its elements' errors in proportion.", "The states at the Fermi level are averaged over about 0.1 eV.", "A label such as Mn1 counts that element's sites, in the structure's order.", "Our list of phases has no other structure of this formula, so none was compared.", "A non-collinear magnetic order, of which none was calculated, may be lower.", "r²SCAN can give a metal moments that are too large, or that the real one lacks, and can choose the wrong order.", "r²SCAN's large moments on Mn made several metals' volumes over 5% too large in our tests."], "values": {"formation_energy_eV_per_atom": 0.008, "energy_above_hull_meV_per_atom": 113, "cohesive_energy_eV_per_atom": 4.1, "band_gap_eV": 0.0, "states_at_fermi_level_per_eV_per_atom": 0.51, "unenhanced_sommerfeld_coefficient_mJ_per_K2_per_mol_of_atoms": 1.21, "density_g_per_cm3": 7.06, "volume_Å3_per_atom": 11.07, "magnetic_order": "antiferromagnetic", "kind_of_order_is_decided_in_this_method": true, "net_moment_μB_per_formula_unit": 0.0, "dimensions_of_bonding": 3, "is_polar": true, "nearest_neighbours_Å": {"Mn–C": 2.08, "Mn–Mn": 2.39, "Mn–Ga": 2.51}, "neighbours": {"Mn1, Mn2, Mn4, Mn9, Mn10, Mn11 and Mn12": "2 C at 2.12 to 2.26 Å, 10 Mn at 2.39 to 2.76 Å and 2 Ga at 2.81 to 3.16 Å", "Mn3": "12 Mn at 2.58 to 2.67 Å", "Mn5, Mn6, Mn7 and Mn8": "3 C at 2.08 to 2.16 Å, 9 Mn at 2.46 to 2.76 Å and 1 Ga at 2.51 to 2.56 Å", "Ga": "16 Mn at 2.51 to 3.16 Å", "C1, C2 and C3": "8 Mn at 2.08 to 2.26 Å [CMn₈ square antiprism]"}, "lowest_mixture_of_other_formulas": [{"formula": "Mn4C", "space_group": "Pm-3m", "share_of_atoms": 0.603, "formation_energy_eV_per_atom": -0.076, "structure_is_from": "our own calculations"}, {"formula": "Mn3GaC", "space_group": "Pm-3m", "share_of_atoms": 0.345, "formation_energy_eV_per_atom": -0.159, "structure_is_from": "the Materials Project"}, {"formula": "Mn2C", "space_group": "Pnnm", "share_of_atoms": 0.052, "formation_energy_eV_per_atom": -0.077, "structure_is_by_analogy": true}], "energy_above_that_mixture_meV_per_atom": 113}, "structure": {"cell": {"a": 13.086, "b": 7.791, "c": 7.607, "beta": 124.1}, "sites": [["Mn", "2a", 0, 0, 0], ["Mn", "2a", 0, 0.3196, 0], ["Mn", "2a", 0, 0.6578, 0], ["Mn", "4c", 0.002, 0.662, 0.3446], ["Mn", "4c", 0.1141, 0.1656, 0.8447], ["Mn", "4c", 0.1135, 0.9393, 0.6118], ["Mn", "4c", 0.1163, 0.3895, 0.6103], ["Mn", "4c", 0.1199, 0.161, 0.3821], ["Mn", "4c", 0.1662, 0.4861, 0.3268], ["Mn", "4c", 0.1657, 0.8273, 0.3368], ["Mn", "4c", 0.1701, 0.8392, 0.0037], ["Mn", "4c", 0.1719, 0.4957, 0.9974], ["Ga", "4c", 0.2386, 0.6681, 0.7498], ["C", "4c", 0.0015, 0.3815, 0.7273], ["C", "4c", 0.0018, 0.9446, 0.2767], ["C", "4c", 0.2267, 0.163, 0.7204]], "relaxed_in": "r²SCAN", "before_relaxation": {"source": "a calculated one from the Alexandria database", "space_group": "Fm-3m", "cell": {"a": 10.498}, "sites": [["Mn", "4a", 0, 0, 0], ["Mn", "32f", 0.3855, 0.3855, 0.3855], ["Mn", "48h", 0, 0.1662, 0.1662], ["Ga", "8c", 0.25, 0.25, 0.25], ["C", "24e", 0.2746, 0, 0]]}}, "notes_on_the_results": {"notes": ["The crystal's relaxation began in space group Fm-3m with 29 atoms in the primitive cell, and didn't keep that symmetry.", "Through their 2 to 3 C, Mn1, Mn2 and Mn4 to Mn12 each share edges with 0 to 3 Mn, and corners with 14 to 15 Mn (Mn–C–Mn 70 to 146°). That count leaves out Ga.", "The formation energy is relative to antiferromagnetic δ-Mn (lower in r²SCAN than its usual form), α-Ga and graphite."]}, "run_times": {"relaxation_and_ground_state": ["The learned potential PET-OMat, first guess at the structure, which DFT may not use (29 atoms): 6 s on 4 vCPUs (Intel Xeon).", "r²SCAN single point (29 atoms, 3×3×3 k-mesh, spin-polarised): 8.0 min on 4 vCPUs (Intel Xeon).", "r²SCAN relaxation, 8 runs (spin-polarised): from 25 s (29 atoms, 5×5×5 k-mesh, 6 steps) to 10 min (58 atoms, 64 k-points, 9 steps) on 16 vCPUs (Intel Xeon), summing to 44 min.", "r²SCAN single point, 7 runs (29 atoms, spin-polarised, light settings): from 18 s (128 k-points) to 69 s (5×5×5 k-mesh) on 4 vCPUs (Intel Xeon), summing to 4.0 min.", "r²SCAN single point, 97 runs (spin-polarised): from 6 s to 12 min (both of those: 29 atoms, 5×5×5 k-mesh, light settings) on 16 vCPUs, summing to 2.4 h.", "r²SCAN single point with band energies (58 atoms, 192 k-points, bands at 140 k-points, spin-polarised): 17 min on 16 vCPUs (Intel Xeon).", "Together these used 55 vCPU-hours."]}}